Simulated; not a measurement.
{"formula": "Er2FeSi2", "space_group": "C2/m", "property": "electric field gradients and quadrupole couplings", "method": {"name": "r²SCAN", "program": "our DFT code", "known_error": "In our tests on 74 crystals, none a known magnet or with a U, 83 quadrupole couplings lay typically 10% from the measured ones, but small ones can be far off, and in four salts with nearly degenerate d orbitals Fe's Mössbauer splittings were mostly 1.6 to 3 times too large."}, "notes": ["The gradients are for atoms at rest. Vzz is the tensor's principal value of largest size. A site's number counts its element's sites in the structure's order.", "The gradients are those of the magnetic state, whose order, uneven filling of the orbitals or slight distortion can give a site a gradient or an asymmetry that the structure's symmetry forbids. Where it makes a site's atoms differ, the largest is given.", "In our tests on five metals of lanthanides with 4f in the core, each relaxed in both codes, our DFT code's and VASP's gradients at atoms other than the lanthanide and Pt differed by up to a quarter, and small ones and their asymmetries by more.", "The remaining notes are on the crystal's structure and ground state.", "Er is calculated as trivalent, with its 4f electrons held in the core, so their moment and levels are left out. Its PAW file is pslibrary's, regenerated with an added f projector that was set by agreement with VASP.", "r²SCAN puts the magnetic metals Cr, Fe and Co too low in energy beside many of their compounds, so one that has been made can seem unstable, most of all where that element is among its competing phases.", "r²SCAN can give a metal moments that are too large, or that the real one lacks, and can choose the wrong order."], "caution": "Some of these results are doubtful; see the notes after them.", "values": {"sites": {"Er1": {"Vzz_1e21_V_per_m2": null}, "Er2": {"Vzz_1e21_V_per_m2": null}, "Fe": {"Vzz_1e21_V_per_m2": 3.19, "asymmetry": 0.89, "Vzz_axis": "at 73° to its shortest bond (to Si)"}, "Si1": {"Vzz_1e21_V_per_m2": 3.4, "asymmetry": 0.57}, "Si2": {"Vzz_1e21_V_per_m2": 2.91, "asymmetry": 0.3}}}, "structure": {"cell": {"a": 10.373, "b": 4.137, "c": 9.915, "beta": 118.42}, "sites": [["Er", "4i", -0.0023, 0, 0.1723], ["Er", "4i", 0.1884, 0, 0.6077], ["Fe", "4i", 0.2734, 0, 0.1329], ["Si", "4i", 0.3523, 0, 0.9365], ["Si", "4i", 0.4933, 0, 0.621]], "relaxed_in": "r²SCAN", "starting_structure": "a measured one from the Crystallography Open Database"}, "ground_state": {"method": "r²SCAN", "program": "our DFT code", "energy_above_hull_meV_per_atom": 2, "magnetic_order_without_4f_moments": "antiferromagnetic"}, "notes_on_the_results": {"notes": ["In 10²¹ V/m², Vzz comes out as −5.49 (asymmetry 0.22) at Er1 and −7.19 (asymmetry 0.34) at Er2. That isn't given as a value, since the 4f electrons are frozen as a round shell, which leaves out their own gradient.", "By Löwdin's projections, Fe's d orbitals hold 6.80 electrons, and dxy + dx²−y² − (dxz + dyz)/2 − dz² is +0.09, with z along the axis of Vzz. These counts move charge from anions to cations, so they compare only between sites with like neighbours, and to about 0.03 electron. A positive imbalance makes Vzz more positive, but uneven p orbitals, which aren't counted, often outweigh it.", "At Si1 and Si2, a coarser mesh of k-points may change the gradient by up to a quarter, or by 0.04 × 10²¹ V/m² where it is small.", "Where the asymmetry is near 1, Vzz's sign and axis say little.", "The remaining notes are on the crystal's structure and ground state.", "In its magnetic order, a distortion shifts atoms by up to 0.03 Å, which is averaged out in the structure that is given."]}, "run_times": {"this_property": ["Our DFT code, r²SCAN single point with electric field gradients, 2 runs (20 atoms, spin-polarised): 2.0 min (270 k-points) and 4.4 min (546 k-points) on 16 vCPUs (AMD EPYC).", "Our DFT code, r²SCAN single point (20 atoms, 288 k-points, spin-polarised): 3.0 min on 16 vCPUs (AMD EPYC).", "Together these used 2.5 vCPU-hours."]}}